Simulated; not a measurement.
{"formula": "Sc7HfZr4", "space_group": "P2/m", "property": "magnetic ground state among collinear orders", "method": {"name": "r²SCAN", "program": "dft", "known_error": "On metals with no moment on V to Ni or in an f shell in our tests, it told rightly whether a magnet has a net moment or is an antiferromagnet in 4 of 7, gave moments to 7 of 18 that have no magnetic order, and made weak magnets' moments several times too large. Its competing phases and elements may have used any of our builds. Put on one zero, their energies agreed within 0.13 meV per atom in nine of ten, but about one magnetic run in fifty ended in another state."}, "notes": ["The moments are spins alone, and a site's is that within a sphere whose radius is about 0.4 of its atom's shortest bond.", "A label such as Sc2 counts that element's sites, in the structure's order.", "The values with spin–orbit coupling rest on a further run, with no atom moved and the spins started along c. All the others leave it out."], "caution": "Some of these results are doubtful; see the notes after them.", "structure": {"cell": {"a": 6.384, "b": 5.026, "c": 9.338, "beta": 109.84}, "sites": [["Sc", "1a", 0, 0, 0], ["Sc", "2m", 0.0856, 0, 0.6686], ["Sc", "2n", 0.1714, 0.5, 0.8442], ["Sc", "2n", 0.2607, 0.5, 0.4958], ["Hf", "1d", 0.5, 0, 0], ["Zr", "2m", 0.4167, 0, 0.3288], ["Zr", "2n", 0.3407, 0.5, 0.1699]], "relaxed_in": "r²SCAN", "starting_structure": "a calculated one from the Alexandria database"}, "values": {"magnetic_order": "antiferromagnetic", "kind_of_order_is_decided_in_this_method": false, "net_moment_μB_per_formula_unit": 0.0, "site_moments_μB": {"Sc2": [0.18, -0.18], "Sc4": [0.06, -0.06]}, "with_spin_orbit": {"sizes_of_spin_moments_μB": {"Sc": {"from": 0.0, "to": 0.17}}}, "without_it_on_the_same_k_points": {"sizes_of_spin_moments_μB": {"Sc": {"from": 0.0, "to": 0.17}}}, "list_of_orders": [{"order": "the ground state's order (spins opposed in none of the Sc2–Sc2 pairs at 2.96 Å and all at 6.64 Å)", "energy_meV_per_magnetic_atom": -0.5}, {"order": "parallel spins", "energy_meV_per_magnetic_atom": 0}, {"order": "spins opposed in all of the Sc2–Sc2 pairs at 2.96 Å and half at 6.64 Å", "energy_meV_per_magnetic_atom": 5.2}, {"order": "spins opposed in all of the Sc2–Sc2 pairs at 2.96 Å and none at 6.64 Å", "energy_meV_per_magnetic_atom": 6.4}]}, "ground_state": {"method": "r²SCAN", "program": "dft", "energy_above_hull_meV_per_atom": 50}, "notes_on_the_results": {"notes": ["By their coarse meshes of k-points, the list's energies can be several meV off.", "The crystal's relaxation moved far from the starting structure.", "The crystal's relaxation began in space group P-1 with 12 atoms in the primitive cell, and ended within 0.03 Å of the higher symmetry of space group P2/m.", "The magnetic order is undecided, since the lowest states are too close to rank with confidence. One of them has a net moment of 0.6 μB per formula unit, and the values are for another. Spins are parallel out to 6.38 Å, and opposed in all of the Sc2–Sc2 pairs at 6.64 Å and in none at 7.02 Å. The spins form (001) layers 3.0 to 5.8 Å apart, two up and two down. DFT often gives a metal weak moments that the real one lacks, so this one's may not be real.", "This is the lowest state found from 22 collinear starts. The list's distances and energies, per magnetic atom, are from rougher runs with fewer k-points, on the structure relaxed from parallel spins. With the two compared states relaxed and with the full k-points, this state lies 0.8 meV per magnetic atom below parallel spins. The list leaves out further states, from +9.7 up. The atoms that count as magnetic here are 2/7 of the Sc."]}}